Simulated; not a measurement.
{"property": "formation energy and charge levels of a defect in a 2D semiconductor or insulator", "host": "monolayer PdSe₂ (pentagonal)", "formula": "PdSe2", "defect": "an adatom of In", "symbol": "In_ad", "series": ["Adatoms on monolayer PdSe₂, with what is put in changing", "Monolayers with In as an adatom, with the host changing"], "method": "Plane-wave PAW DFT in our DFT code, on a free-standing monolayer that repeats only in its plane, with no symmetry and no vibrations. r²SCAN+rVV10 made 114 rough relaxations in a cell of 48 sites at one k-point, from different sites, remade bonds, random moves and net spins, and from the lowest neutral shapes among 120 relaxations in the learned potential PET-MAD and in another. r²SCAN+rVV10 relaxed the lowest few at each charge in the main cell of 72 sites at Γ, and HSE06, which has no dispersion here, relaxed the lowest few of those, and each charge's shape at the next. r²SCAN+rVV10 also tried HSE06's lowest. rev-vdW-DF2 relaxed only r²SCAN+rVV10's lowest, or failing that HSE06's. Each of these three functionals has its own lattice, which is held. Forces were brought under 0.025 eV/Å. The charges from −2 to +2 were tried. The screened hybrid is a single point on HSE06's structure. It is r²SCAN with a share of exact exchange that follows the sheet's calculated screening, from 7% at short range to 100% at long range. Spin–orbit coupling is only in the values that name it, which are single points with any moment along the normal. Each listed charge's lowest state in the main cell was tested by our DFT code's search for lower electronic states. A charged cell is corrected to a lone defect by our own form of the dielectric-slab correction (after Komsa and others, Phys. Rev. X 4, 031044), with r²SCAN+rVV10's static polarisabilities and the far atoms' potentials.", "lab_check_and_known_error": "This kind missed its lab check for levels, sites and ionisation energies, and passed it for the type of doping. The levels were measured by tunnelling in Mo and W dichalcogenides on substrates, while these sheets are free, and are themselves uncertain by 0.1 to 0.35 eV. With spin–orbit shifts added, HSE06's one-electron levels missed 21 measured depths by 0.30 eV on average (14% of the gap, against a mark of 10%), mostly by being shallower, and ordered 87% of clearly different pairs rightly. Its charge transition levels missed 12 by 0.29 eV (15%), the screened hybrid's by 0.27 (14%), and both ordered only 55% rightly. HSE06 had the measured type of doping in 24 of 26 cases, and the site, shape or spin in 10 of 14, some of them measured on thicker crystals, and two hosts' ionisation energies missed by 3% on average. Before doubtful measurements were set aside those were 25 of 29, 10 of 15 and, for three hosts, 6%. No formation energy was checked against a measurement. In r²SCAN+rVV10, and mostly in Mo and W dichalcogenides, a cell about twice as large moved formation energies and levels by 0.02 eV on average (under 1% of the mean energy or gap), though a shallow carrier's can move by 0.2. In that functional VASP repeated 49 formation energies to 0.02 eV on average (0.7% of their mean size), and 99 levels to under 0.01 eV (0.3% of the gap). In 59 cases from across this kind, a search with three times the starts found an HSE06 state that was over 0.1 eV lower (4% of a typical gap) at 10 of 195 charges, by up to 0.85 eV, though at none in a Mo or W dichalcogenide.", "definitions": "A defect counts as named while its guests stay near their sites and no other atom leaves its own by most of a bond. Other defects of the same atoms, such as swaps, weren't searched in full. Charge transition levels are thermodynamic, between the lowest shapes and spins found at each charge, and include the weakly screened energy of charging a sheet in vacuum. Of the band gaps, only the screened hybrid's and G₀W₀'s have that energy too, so a level just beyond another method's edge (a negative depth) can be inside a free sheet's gap. The screened hybrid's depths can be a few tenths of an eV too large, as its gap is mostly wider than G₀W₀'s and lacks spin–orbit coupling. A substrate or a dielectric would narrow the gap, and make donors and acceptors shallower. A carrier spreads over the cell if its mean weight on the outer half of the atoms is over 60% of that on all. A charge that is only such a carrier isn't counted, and a method that doesn't hold a charge has no value for its levels. A defect that is positive at mid-gap acts as a donor, and one that is negative as an acceptor, while a neutral one may still be a deep trap. There two charges are given where a level lies within 0.1 eV, and a neutral defect's spread carrier counts as given up. The screening length is 2π times the in-plane polarisability. One-electron levels are Kohn–Sham eigenvalues above that method's valence band, aligned by the far atoms with no charge correction. They're among the ten bands on either side of the last filled one, less those that spread over the cell. Without spin or spin–orbit coupling each holds two electrons. HSE06's solid reservoirs have r²SCAN+rVV10's cells, which are scaled to its own minimum unless they hold layers, chains or molecules. In a limit that is rich in one of the host's elements, the monolayer sets the other's, and no further compound is considered. A method in which the monolayer is unstable against its elements has no such limits. Heights count from the bent sheet, and nearest atoms are in Å from the defect's middle, with z along the normal. Moments are Hirshfeld's. A small v is a vacancy.", "notes": ["HSE06 suits metals poorly, so its formation energies that rest on metallic Pd are less sure, though the levels don't rest on that. In HSE06, r²SCAN+rVV10 and rev-vdW-DF2 that metal has a cohesion of about 3.0, 4.4 and 4.0 eV an atom.", "At the charge +2, r²SCAN+rVV10 didn't hold a further hole at the defect.", "In r²SCAN+rVV10 the level to the charge -2 lies well inside the conduction band, and isn't listed."], "host_values": {"lattice_constants_Å": {"HSE06": [5.681, 5.846], "r²SCAN+rVV10": [5.642, 5.846], "rev-vdW-DF2": [5.678, 5.882]}, "bonds_in_HSE06_Å": {"Se–Se": [2.37], "Pd–Se": [2.43, 2.44]}, "band_gap_eV": {"HSE06": 2.21, "screened hybrid": 2.8, "r²SCAN+rVV10": 1.61, "rev-vdW-DF2": 1.39, "r²SCAN+rVV10 with spin–orbit coupling": 1.6, "G₀W₀ from r²SCAN, on HSE06's structure": 2.54}, "valence_band_from_the_vacuum_eV": {"HSE06": -5.97, "screened hybrid": -6.3, "r²SCAN+rVV10": -5.61, "rev-vdW-DF2": -5.6, "r²SCAN+rVV10 with spin–orbit coupling": -5.61}, "static_screening_length_in_r²SCAN+rVV10_Å": 28.5, "formation_energy_eV_per_formula_unit": {"HSE06": -1.3, "r²SCAN+rVV10": -0.51, "rev-vdW-DF2": -0.38}}, "formation_energy_when_neutral_eV": {"from solid In (I4/mmm)": {"HSE06": 0.79, "r²SCAN+rVV10": 0.62, "rev-vdW-DF2": 0.5}}, "energy_released_as_the_free_neutral_atom_joins_the_sheet_eV": {"HSE06": 1.52, "r²SCAN+rVV10": 2.03, "rev-vdW-DF2": 1.92}, "charge_with_the_Fermi_level_at_mid_gap": {"HSE06": "+1", "screened hybrid": "+1 or 0", "r²SCAN+rVV10": "+1 or 0", "rev-vdW-DF2": "+1 or 0"}, "charges_stable_within_the_gap": {"HSE06": [1, 0, -1], "screened hybrid": [1, 0, -1]}, "charge_transition_levels": [{"transition": "(+1/0)", "from_the_vacuum_eV": {"HSE06": -4.71, "screened hybrid": -4.83, "r²SCAN+rVV10": -4.81, "rev-vdW-DF2": -4.87, "r²SCAN+rVV10 with spin–orbit coupling": -4.82}, "above_the_valence_band_eV": {"HSE06": 1.27, "screened hybrid": 1.47, "r²SCAN+rVV10": 0.8, "rev-vdW-DF2": 0.73, "r²SCAN+rVV10 with spin–orbit coupling": 0.79}, "below_the_conduction_band_eV": {"HSE06": 0.94, "screened hybrid": 1.34, "r²SCAN+rVV10": 0.81, "rev-vdW-DF2": 0.66, "r²SCAN+rVV10 with spin–orbit coupling": 0.82}}, {"transition": "(0/-1)", "from_the_vacuum_eV": {"HSE06": -4.17, "screened hybrid": -4.22, "r²SCAN+rVV10": -4.22, "rev-vdW-DF2": -4.32, "r²SCAN+rVV10 with spin–orbit coupling": -4.22}, "above_the_valence_band_eV": {"HSE06": 1.81, "screened hybrid": 2.08, "r²SCAN+rVV10": 1.39, "rev-vdW-DF2": 1.28, "r²SCAN+rVV10 with spin–orbit coupling": 1.38}, "below_the_conduction_band_eV": {"HSE06": 0.4, "screened hybrid": 0.72, "r²SCAN+rVV10": 0.22, "rev-vdW-DF2": 0.11, "r²SCAN+rVV10 with spin–orbit coupling": 0.22}}], "agreement_of_the_methods": "HSE06, r²SCAN+rVV10 and rev-vdW-DF2 agree on the sign of the formation energy from the elements, and span 0.29 eV, or 37% of the largest. HSE06, screened hybrid, r²SCAN+rVV10 and rev-vdW-DF2 agree on its charge at mid-gap, though a level lies close to there. From the vacuum, the 4 functionals' (+1/0) levels span 0.16 eV, or 7% of HSE06's gap. From the vacuum, the 4 functionals' (0/-1) levels span 0.15 eV, or 7% of HSE06's gap.", "states": [{"charge": 1, "method": "HSE06", "net_spin_μB": 0, "structure": "One In lies 1.67 Å beyond the sheet's outer plane of atoms, bridging two atoms, with 1 Pd at 2.92 Å and 1 Se at 3.14 Å.", "Bader_charges_e": ["In +0.71"], "one_electron_levels_in_the_gap_eV": {"HSE06": ["1.98: empty, 58% on Se, 39% on Pd", "2.05 (×2): empty, 54% on Se, 40% on Pd, 6% on In", "2.09: empty, 56% on Se, 41% on Pd"], "r²SCAN+rVV10 with spin–orbit coupling": ["1.36 (×2): empty", "1.43 (×2): empty", "1.48 (×4): empty"]}, "charge_correction_eV": 0.75, "nearest_atoms": ["In 0.00 0.00 2.41", "Pd 0.99 1.40 0.05", "Se -2.53 0.70 0.70", "Se 1.61 -2.23 0.71", "Se 0.37 -0.84 -0.76", "Pd -1.87 -1.53 -0.02", "Se 3.25 0.72 0.74"]}, {"charge": 0, "method": "HSE06", "net_spin_μB": 1, "structure": "One In lies 1.49 Å beyond the sheet's outer plane of atoms, with 2 Se at 2.91 and 3.09 Å and 2 Pd at 3.05 and 3.12 Å. Of the host's atoms, these have drawn apart: Se–Se from 2.37 to 2.91 Å. The sheet bends by 0.2 Å across the cell.", "largest_moments_μB": ["Se 0.42", "Se 0.41"], "Bader_charges_e": ["In +0.63"], "one_electron_levels_in_the_gap_eV": {"HSE06": ["0.73: up, filled, 83% on Se, 16% on Pd", "2.20: up, empty, 56% on Se, 41% on Pd", "2.07: down, empty, 69% on Se, 28% on Pd"], "r²SCAN+rVV10 with spin–orbit coupling": ["0.65: filled", "1.43: empty", "1.58: empty"]}, "nearest_atoms": ["In 0.00 0.00 2.33", "Se 1.80 -2.01 1.24", "Pd 0.94 1.79 0.05", "Se 0.31 -0.44 -0.71", "Pd -1.89 -1.12 0.11", "Se -2.57 1.14 0.69", "Se 3.16 1.08 0.83"], "next_states_found": [{"higher_by_eV": {"HSE06": 0.02}, "net_spin_μB": 1, "structure": "One In lies 1.56 Å beyond the sheet's outer plane of atoms, leaning from its nearest atom, with 1 Pd at 2.74 Å. The sheet bends by 0.2 Å across the cell."}, {"higher_by_eV": {"HSE06": 0.17}, "net_spin_μB": 1, "structure": "One Se lies 0.96 Å outwards and 0.64 Å sideways from a site of Se, with 2 Pd at 2.47 and 2.49 Å and 1 In at 2.58 Å. From it, that site's other neighbours are 1 Se at 3.98 Å. One In lies 0.83 Å beyond the sheet's outer plane of atoms, in line with a site of Se on the sheet's far side along the normal, with 2 Se at 2.58 and 2.68 Å and 2 Pd at 2.78 and 2.90 Å. The sheet bends by 0.4 Å across the cell."}]}, {"charge": -1, "method": "HSE06", "net_spin_μB": 0, "structure": "One Se lies 0.86 Å outwards and 0.64 Å sideways from a site of Se, with 2 Pd at 2.46 Å and 1 In at 2.77 Å. From it, that site's other neighbours are 1 Se at 3.67 Å. One In lies 1.34 Å beyond the sheet's outer plane of atoms, in line with a site of Se on the sheet's far side along the normal, with 2 Se at 2.77 and 2.97 Å and 2 Pd at 2.95 and 3.15 Å. The sheet bends by 0.5 Å across the cell.", "Bader_charges_e": ["Se -0.48", "In +0.55"], "one_electron_levels_in_the_gap_eV": {"HSE06": ["0.05: filled, 71% on Se, 29% on Pd", "0.70: filled, 70% on Se, 17% on Pd, 13% on In", "0.84: filled, 55% on Se, 26% on In, 19% on Pd"], "r²SCAN+rVV10 with spin–orbit coupling": ["0.60 (×2): filled", "0.74 (×2): filled"]}, "charge_correction_eV": 0.7, "nearest_atoms": ["Se 1.01 -0.93 1.94", "In -1.01 0.93 2.29", "Pd 0.01 -2.85 0.75", "Pd 2.72 0.07 0.48", "Se -0.85 0.84 -0.67", "Pd -3.02 0.19 0.26", "Se 2.24 -3.64 1.23", "Se -2.14 -2.02 -0.15", "Pd -0.20 3.06 0.12", "Se 1.99 2.33 1.04", "Se 3.25 -2.16 -0.33", "Se -3.68 2.46 0.73"]}], "lowest_neutral_shapes_of_the_search": [{"method": "r²SCAN+rVV10, roughly, in the small cell", "above_the_lowest_eV": 0.0, "net_spin_μB": 1, "structure": "One In lies 1.41 Å beyond the sheet's outer plane of atoms, in a hollow, with 2 Se at 2.90 and 3.06 Å and 2 Pd at 2.97 and 3.03 Å. Of the host's atoms, these have drawn apart: Se–Se from 2.39 to 2.94 Å. The sheet bends by 0.2 Å across the cell."}, {"method": "r²SCAN+rVV10, roughly, in the small cell", "above_the_lowest_eV": 0.09, "net_spin_μB": 1, "structure": "One In lies 1.75 Å beyond the sheet's outer plane of atoms, with 1 Pd at 2.84 Å and 2 Se at 2.99 and 3.07 Å."}, {"method": "r²SCAN+rVV10, roughly, in the small cell", "above_the_lowest_eV": 0.09, "net_spin_μB": 1, "structure": "One Se lies 0.94 Å outwards and 0.63 Å sideways from a site of Se, with 2 Pd at 2.48 Å and 1 In at 2.60 Å. From it, that site's other neighbours are 1 Se at 3.96 Å. One In lies 0.81 Å beyond the sheet's outer plane of atoms, in line with a site of Se on the sheet's far side along the normal, with 2 Se at 2.60 and 2.70 Å and 2 Pd at 2.74 and 2.83 Å. The sheet bends by 0.4 Å across the cell."}, {"method": "r²SCAN+rVV10, roughly, in the small cell", "above_the_lowest_eV": 0.1, "net_spin_μB": 1, "structure": "One In lies 1.59 Å beyond the sheet's outer plane of atoms, bridging two atoms, with 1 Pd at 2.76 Å and 1 Se at 2.81 Å. Of the host's atoms, these have drawn apart: Se–Se from 2.39 to 2.91 Å. The sheet bends by 0.2 Å across the cell."}], "run_times": ["r²SCAN+rVV10 single point in our DFT code (48 atoms): 26 s on 4 vCPUs (AMD EPYC).", "r²SCAN+rVV10 rough relaxations of the search, up to eight in turn, in our DFT code, 24 runs (49 atoms): 88 to 6,722 s each on 4 vCPUs (AMD EPYC, Intel Xeon).", "relaxations with a learned potential, and not DFT (49 atoms): 11 s on one shared H100.", "relaxations with the learned potential PET-MAD, and not DFT (49 atoms): 162 s on 16 vCPUs (AMD EPYC).", "r²SCAN+rVV10 single point in our DFT code, 5 runs (72 to 73 atoms): 30 to 119 s each on 16 vCPUs (AMD EPYC, Intel Xeon).", "r²SCAN+rVV10 relaxation in our DFT code, 13 runs (73 atoms): 55 to 534 s each on 16 vCPUs (AMD EPYC, Intel Xeon).", "HSE06 single point in our DFT code (72 atoms): 16 s on one H200.", "HSE06 relaxation in our DFT code, 9 runs (73 atoms): 11 to 32 s each on one H100.", "HSE06 search for a lower electronic state in our DFT code, 4 runs (73 atoms): 27 to 47 s each on one H100.", "r²SCAN+rVV10 search for a lower electronic state in our DFT code, 4 runs (73 atoms): 226 to 427 s each on 16 vCPUs (Intel Xeon).", "screened hybrid single point in our DFT code (72 atoms): 26 s on one H200.", "screened hybrid single point with a search for a lower electronic state in our DFT code, 3 runs (73 atoms): 40 to 69 s each on one H100.", "rev-vdW-DF2 single point in our DFT code (72 atoms): 23 s on 16 vCPUs (AMD EPYC).", "rev-vdW-DF2 relaxation with a search for a lower electronic state in our DFT code, 3 runs (73 atoms): 106 to 351 s each on 16 vCPUs (Intel Xeon).", "r²SCAN+rVV10 spin–orbit single point in our DFT code (72 atoms): 11 s on one H200.", "r²SCAN+rVV10 spin–orbit single point with a search for a lower electronic state in our DFT code, 3 runs (73 atoms): 18 to 30 s each on one H100."]}